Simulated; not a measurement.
{"series": "Ions by the loss of Et from ScEt2X, in the gas", "what_changes": "the ligand X", "about": "These values are gathered from the members' own records, and the series may have further members that aren't given here. A pair of members is compared in the methods that have both. The methods disagree on it if two put it in opposite orders, each by more than any stated margin, and it's otherwise too close to tell if one is within that margin. Signs are counted likewise. A percentage is null where the mean size is within the margin. Agreement between methods doesn't show that they're right.", "quantities": [{"quantity": "the threshold at 0 K of dissociative attachment, with the electron on what is lost, in eV", "methods_and_checks": ["A threshold is the least energy that an electron has to bring for the parts at rest, with no barrier or resonance calculated, and a negative one means that the step gives out energy. Single points in PySCF, in a triple-zeta basis with diffuse functions (quadruple zeta for CCSD(T)), on ωB97X-D3(BJ) structures, with a shared spin–orbit shift and, unless the value is vertical, zero-point energy. A member may never have been made. Each ion has the lowest form that any start reached. Other isomers weren't searched for, and may lie lower. Thresholds of attachment aren't checked against measurements."], "members": [{"member": "e⁻ + ScHEt2 → ScHEt + C2H5⁻ (X = H)", "note": "ScHEt2 has 2 further Sc–C contacts at a bonding distance (2.55 Å) and 2 further Sc–H contacts at a bonding distance (2.23 Å). ScHEt has 1 further Sc–C contact at a bonding distance (2.48 Å).", "ωB97M-V": 3.11, "PBE0-D3(BJ)": 3.15, "r²SCAN-D4": 3.13, "B2GP-PLYP-D3(BJ)": 3.21, "CCSD(T)": 3.25}, {"member": "e⁻ + ScEt3 → ScEt2 + C2H5⁻ (X = Et)", "note": "ScEt3 has 3 further Sc–C contacts at a bonding distance (2.54, 2.55, 2.56 Å) and 3 further Sc–H contacts at a bonding distance (2.23, 2.24, 2.25 Å).", "ωB97M-V": 3.16, "PBE0-D3(BJ)": 3.15, "r²SCAN-D4": 3.19, "B2GP-PLYP-D3(BJ)": 3.24, "CCSD(T)": 3.29}, {"member": "e⁻ + ScEt2(NH2) → ScEt(NH2) + C2H5⁻ (X = NH2, amido)", "note": "ScEt2(NH2) has 2 further Sc–C contacts at a bonding distance (2.56 Å) and 2 further Sc–H contacts at a bonding distance (2.25 Å).", "ωB97M-V": 3.13, "PBE0-D3(BJ)": 3.13, "r²SCAN-D4": 3.16, "B2GP-PLYP-D3(BJ)": 3.18, "CCSD(T)": 3.21}, {"member": "e⁻ + ScEt2(OH) → ScEt(OH) + C2H5⁻ (X = OH, hydroxo)", "note": "ScEt2(OH) has 2 further Sc–C contacts at a bonding distance (2.58 Å) and 2 further Sc–H contacts at a bonding distance (2.21 Å).", "ωB97M-V": 3.08, "PBE0-D3(BJ)": 3.08, "r²SCAN-D4": 3.07, "B2GP-PLYP-D3(BJ)": 3.12, "CCSD(T)": 3.16}], "agreement": {"margin": 0.05, "all methods": {"on_each_member's_sign": {"agree": 4, "disagree": 0}, "on_each_pair's_order": {"agree": 1, "disagree": 0, "too_close_to_tell": 5}}, "PBE0-D3(BJ) against ωB97M-V": {"on_each_member's_sign": {"agree": 4, "disagree": 0}, "on_each_pair's_order": {"agree": 1, "disagree": 0, "too_close_to_tell": 5}, "mean_difference": 0.0075, "mean_absolute_difference_as_percent_of_the_mean_size": 0.4, "mean_absolute_difference_in_changes_between_members_as_percent_of_their_mean_size": null}, "r²SCAN-D4 against ωB97M-V": {"on_each_member's_sign": {"agree": 4, "disagree": 0}, "on_each_pair's_order": {"agree": 1, "disagree": 0, "too_close_to_tell": 5}, "mean_difference": 0.0175, "mean_absolute_difference_as_percent_of_the_mean_size": 0.7, "mean_absolute_difference_in_changes_between_members_as_percent_of_their_mean_size": null}, "B2GP-PLYP-D3(BJ) against ωB97M-V": {"on_each_member's_sign": {"agree": 4, "disagree": 0}, "on_each_pair's_order": {"agree": 1, "disagree": 0, "too_close_to_tell": 5}, "mean_difference": 0.0675, "mean_absolute_difference_as_percent_of_the_mean_size": 2.2, "mean_absolute_difference_in_changes_between_members_as_percent_of_their_mean_size": null}, "CCSD(T) against ωB97M-V": {"on_each_member's_sign": {"agree": 4, "disagree": 0}, "on_each_pair's_order": {"agree": 1, "disagree": 0, "too_close_to_tell": 5}, "mean_difference": 0.108, "mean_absolute_difference_as_percent_of_the_mean_size": 3.4, "mean_absolute_difference_in_changes_between_members_as_percent_of_their_mean_size": null}}}, {"quantity": "the threshold at 0 K of dissociative ionisation, in eV", "methods_and_checks": ["A threshold is the least energy that an electron has to bring for the parts at rest, with no barrier or resonance calculated, and a negative one means that the step gives out energy. Single points in PySCF, in a triple-zeta basis with diffuse functions (quadruple zeta for CCSD(T)), on ωB97X-D3(BJ) structures, with a shared spin–orbit shift and, unless the value is vertical, zero-point energy. A member may never have been made. Each ion has the lowest form that any start reached. Other isomers weren't searched for, and may lie lower. The check that follows covers only the members that are marked as within it. On 16 measured thresholds of dissociative ionisation (of halomethanes, three hydrides and three carbonyls), ωB97M-V is off by a mean of 0.25 eV (2.1%), which passes the limit of 3% that was set beforehand, as do its trends."], "members": [{"member": "e⁻ + ScHEt2 → ScHEt⁺ + C2H5 + 2 e⁻ (X = H)", "note": "ScHEt2 has 2 further Sc–C contacts at a bonding distance (2.55 Å) and 2 further Sc–H contacts at a bonding distance (2.23 Å).", "ωB97M-V": 8.72, "PBE0-D3(BJ)": 8.63, "r²SCAN-D4": 8.53, "B2GP-PLYP-D3(BJ)": 8.76, "CCSD(T)": 8.91}, {"member": "e⁻ + ScEt3 → ScEt2⁺ (rearranged) + C2H5 + 2 e⁻ (X = Et)", "note": "ScEt3 has 3 further Sc–C contacts at a bonding distance (2.54, 2.55, 2.56 Å) and 3 further Sc–H contacts at a bonding distance (2.23, 2.24, 2.25 Å). ScEt2⁺ has 2 new Sc–C contacts at a bonding distance (2.35 Å). So this value isn't comparable with an intact ion's.", "ωB97M-V": 8.17, "PBE0-D3(BJ)": 8.03, "r²SCAN-D4": 7.9, "B2GP-PLYP-D3(BJ)": 8.18, "CCSD(T)": 8.32}, {"member": "e⁻ + ScEt2(NH2) → ScEt(NH2)⁺ (rearranged) + C2H5 + 2 e⁻ (X = NH2, amido)", "note": "ScEt2(NH2) has 2 further Sc–C contacts at a bonding distance (2.56 Å) and 2 further Sc–H contacts at a bonding distance (2.25 Å). ScEt(NH2)⁺ has 1 new Sc–C contact at a bonding distance (2.48 Å) and 1 new Sc–H contact at a bonding distance (2.12 Å). So this value isn't comparable with an intact ion's.", "ωB97M-V": 8.33, "PBE0-D3(BJ)": 8.21, "r²SCAN-D4": 8.09, "B2GP-PLYP-D3(BJ)": 8.36, "CCSD(T)": 8.52}, {"member": "e⁻ + ScEt2(OH) → ScEt(OH)⁺ + C2H5 + 2 e⁻ (X = OH, hydroxo)", "note": "ScEt2(OH) has 2 further Sc–C contacts at a bonding distance (2.58 Å) and 2 further Sc–H contacts at a bonding distance (2.21 Å).", "ωB97M-V": 8.4, "PBE0-D3(BJ)": 8.29, "r²SCAN-D4": 8.16, "B2GP-PLYP-D3(BJ)": 8.43, "CCSD(T)": 8.58}], "agreement": {"margin": 0.05, "all methods": {"on_each_member's_sign": {"agree": 4, "disagree": 0}, "on_each_pair's_order": {"agree": 6, "disagree": 0}}, "PBE0-D3(BJ) against ωB97M-V": {"on_each_member's_sign": {"agree": 4, "disagree": 0}, "on_each_pair's_order": {"agree": 6, "disagree": 0}, "mean_difference": -0.115, "mean_absolute_difference_as_percent_of_the_mean_size": 1.4, "mean_absolute_difference_in_changes_between_members_as_percent_of_their_mean_size": 9.3}, "r²SCAN-D4 against ωB97M-V": {"on_each_member's_sign": {"agree": 4, "disagree": 0}, "on_each_pair's_order": {"agree": 6, "disagree": 0}, "mean_difference": -0.235, "mean_absolute_difference_as_percent_of_the_mean_size": 2.8, "mean_absolute_difference_in_changes_between_members_as_percent_of_their_mean_size": 14.0}, "B2GP-PLYP-D3(BJ) against ωB97M-V": {"on_each_member's_sign": {"agree": 4, "disagree": 0}, "on_each_pair's_order": {"agree": 6, "disagree": 0}, "mean_difference": 0.0275, "mean_absolute_difference_as_percent_of_the_mean_size": 0.3, "mean_absolute_difference_in_changes_between_members_as_percent_of_their_mean_size": 5.2}, "CCSD(T) against ωB97M-V": {"on_each_member's_sign": {"agree": 4, "disagree": 0}, "on_each_pair's_order": {"agree": 6, "disagree": 0}, "mean_difference": 0.177, "mean_absolute_difference_as_percent_of_the_mean_size": 2.1, "mean_absolute_difference_in_changes_between_members_as_percent_of_their_mean_size": 7.6}}}, {"quantity": "the threshold at 0 K of dissociative attachment, with the electron on what remains, in eV", "methods_and_checks": ["A threshold is the least energy that an electron has to bring for the parts at rest, with no barrier or resonance calculated, and a negative one means that the step gives out energy. Single points in PySCF, in a triple-zeta basis with diffuse functions (quadruple zeta for CCSD(T)), on ωB97X-D3(BJ) structures, with a shared spin–orbit shift and, unless the value is vertical, zero-point energy. A member may never have been made. Each ion has the lowest form that any start reached. Other isomers weren't searched for, and may lie lower. Thresholds of attachment aren't checked against measurements."], "members": [{"member": "e⁻ + ScHEt2 → ScHEt⁻ + C2H5 (X = H)", "note": "ScHEt2 has 2 further Sc–C contacts at a bonding distance (2.55 Å) and 2 further Sc–H contacts at a bonding distance (2.23 Å). In ωB97M-V, ScHEt⁻ is a mixture of spins (⟨S²⟩ is 0.17, against 0.00 for a pure singlet), and no energy is corrected for that.", "ωB97M-V": 2.21, "PBE0-D3(BJ)": 2.07, "r²SCAN-D4": 2.0, "B2GP-PLYP-D3(BJ)": 2.27, "CCSD(T)": 2.21}, {"member": "e⁻ + ScEt3 → ScEt2⁻ + C2H5 (X = Et)", "note": "ScEt3 has 3 further Sc–C contacts at a bonding distance (2.54, 2.55, 2.56 Å) and 3 further Sc–H contacts at a bonding distance (2.23, 2.24, 2.25 Å). In the reference determinant of CCSD(T), ScEt2⁻ is a mixture of spins (⟨S²⟩ is 0.40, against 0.00 for a pure singlet), which makes CCSD(T) less sure.", "ωB97M-V": 2.16, "PBE0-D3(BJ)": 2.1, "r²SCAN-D4": 2.02, "B2GP-PLYP-D3(BJ)": 2.12, "CCSD(T)": 2.11}, {"member": "e⁻ + ScEt2(NH2) → ScEt(NH2)⁻ + C2H5 (X = NH2, amido)", "note": "ScEt2(NH2) has 2 further Sc–C contacts at a bonding distance (2.56 Å) and 2 further Sc–H contacts at a bonding distance (2.25 Å).", "ωB97M-V": 2.19, "PBE0-D3(BJ)": 2.13, "r²SCAN-D4": 2.17, "B2GP-PLYP-D3(BJ)": 2.13, "CCSD(T)": 2.06}, {"member": "e⁻ + ScEt2(OH) → ScEt(OH)⁻ + C2H5 (X = OH, hydroxo)", "note": "ScEt2(OH) has 2 further Sc–C contacts at a bonding distance (2.58 Å) and 2 further Sc–H contacts at a bonding distance (2.21 Å).", "ωB97M-V": 2.13, "PBE0-D3(BJ)": 2.06, "r²SCAN-D4": 2.1, "B2GP-PLYP-D3(BJ)": 2.07, "CCSD(T)": 2.02}], "agreement": {"margin": 0.05, "all methods": {"on_each_member's_sign": {"agree": 4, "disagree": 0}, "on_each_pair's_order": {"agree": 0, "disagree": 3, "too_close_to_tell": 3}}, "PBE0-D3(BJ) against ωB97M-V": {"on_each_member's_sign": {"agree": 4, "disagree": 0}, "on_each_pair's_order": {"agree": 1, "disagree": 0, "too_close_to_tell": 5}, "mean_difference": -0.0825, "mean_absolute_difference_as_percent_of_the_mean_size": 3.8, "mean_absolute_difference_in_changes_between_members_as_percent_of_their_mean_size": null}, "r²SCAN-D4 against ωB97M-V": {"on_each_member's_sign": {"agree": 4, "disagree": 0}, "on_each_pair's_order": {"agree": 1, "disagree": 1, "too_close_to_tell": 4}, "mean_difference": -0.1, "mean_absolute_difference_as_percent_of_the_mean_size": 4.6, "mean_absolute_difference_in_changes_between_members_as_percent_of_their_mean_size": null}, "B2GP-PLYP-D3(BJ) against ωB97M-V": {"on_each_member's_sign": {"agree": 4, "disagree": 0}, "on_each_pair's_order": {"agree": 2, "disagree": 0, "too_close_to_tell": 4}, "mean_difference": -0.025, "mean_absolute_difference_as_percent_of_the_mean_size": 2.5, "mean_absolute_difference_in_changes_between_members_as_percent_of_their_mean_size": null}, "CCSD(T) against ωB97M-V": {"on_each_member's_sign": {"agree": 4, "disagree": 0}, "on_each_pair's_order": {"agree": 1, "disagree": 0, "too_close_to_tell": 5}, "mean_difference": -0.0725, "mean_absolute_difference_as_percent_of_the_mean_size": 3.3, "mean_absolute_difference_in_changes_between_members_as_percent_of_their_mean_size": null}}}]}